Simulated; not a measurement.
{"material": "amorphous SiO₂/largely crystalline HfO₂ with an oxide layer of 75% P and 25% Al", "family": "dipole layers between amorphous silica and largely crystalline hafnia", "design": {"dopant": "P", "codopant": "Al", "share": 25}, "added_cations_1e14_per_cm2": {"Al": 1.81, "P": 5.44}, "method": "Learned potentials made this structure. NEP89 quenched the two films, and PET-MAD relaxed them, and then, with every mass set to 25 u, melted the middle of the stack at 5000 K, held it at 3200 K for 4.5 ps, cooled it to 1400 K in 9 ps and then to 100 K, and relaxed it. r²SCAN at 500 eV (PAW, Γ point, dipole correction) then relaxed it for up to 12 steps, towards 0.12 eV/Å. Atoms tagged 0 stayed where the potentials put them, and those tagged 2 moved as one body. The undoped stacks' and crystalline oxides' values were calculated beforehand in the DFT code, with the same PAW files. A threshold shift is the vacuum step of a blank, which is the same stack with a layer of HfO₂, less this stack's. In trials with P alone, no chain of bonds joined the silica to the hafnia in 3 of 16 cells. The shift of such a cell is that of two separate faces with the oxide between them, and not of a bonded gate stack.", "check_against_measurements": "This method missed its check: for six elements, differences between mean shifts were 0.32 V off, where 0.25 was allowed and predicting no change gives 0.44. That supports a large change's direction, and not its size. The other quantities are unchecked. Measured with Al alone, in other stacks: +40 mV for each 10¹⁴/cm² (Suarez-Segovia et al., IEEE Electron Device Letters), and +0.12 V for 0.56 nm of its oxide (Zheng et al., IEEE Transactions on Electron Devices, 2022). No measured shift was compared for P.", "limits": "There is no silicon channel, gate metal or fixed charge, and the layer was put at the interface by hand. The potentials have no explicit long-range electrostatics. PET-MAD's energies favour large dipoles more than r²SCAN's do, so it probably exaggerates differences between layers. The slab's free faces can set its gap. The melt's height is fixed by an assumed volume for each oxide, which the added thickness mostly repeats.", "note": "This is one small glass. Its step scatters from glass to glass by 0.6 to 1.2 V, depending on the layer, so only the mean of many is a prediction. A state's shares are as the DFT code divides it among the atoms, and another division would give other shares.", "zero_of_the_shifts": "The blank only adds HfO₂ to HfO₂, which should shift nothing, yet its vacuum step lies 0.26 ± 0.05 V from that of the stack with no layer, for an unknown cause. So the zero of these shifts is unsure by about that much, and those from the blank were mostly more negative than the measured ones.", "threshold_shift_of_all_cells_V": {"mean": -0.291, "standard_error": 0.093, "cells": 126, "mean_from_the_stack_with_no_layer": -0.027}, "r2SCAN": {"vacuum_step_hafnia_less_silica_eV": -0.757, "slab_gap_eV": 4.468, "highest_filled_state_shares": {"O": 0.94, "Si": 0.0, "Hf": 0.05, "P": 0.01, "Al": 0.0}, "lowest_empty_state_shares": {"O": 0.4, "Si": 0.0, "Hf": 0.6, "P": 0.0, "Al": 0.0}, "threshold_shift_V": -0.704, "largest_force_left_eV_per_angstrom": 0.11, "dopants": {"Al": {"effective_coordination_number": 3.93, "oxygen_bond_angstrom": 1.766, "share_of_its_oxygens_on_Si": 0.12, "share_of_its_oxygens_on_Hf": 0.12}, "P": {"effective_coordination_number": 3.9, "oxygen_bond_angstrom": 1.537, "share_of_its_oxygens_on_Si": 0.22, "share_of_its_oxygens_on_Hf": 0.43}}, "Si_O_Si_bridges": 45, "oxygens_on_one_Si": 6, "O_O_bonds": 0}, "structure_from_the_learned_potentials": {"cell_angstrom": [10.5, 10.5, 30.0], "elements": "O Si O O O O O O O O O O O Si Si Si O O Si Si O O O O Si Si O Si Si O Si O Si O O O O Si O Si Si O O O Si O O O O O Si O O O O O O O Si O Si O Si O O Si Si Si Si O O O Hf O O Hf Hf O O O O O O O O O O O O Hf O O O Hf O Hf O O O O O O Hf O Hf O O Hf Hf Hf O O Hf O O O Hf Hf O O O O Hf O Hf Hf O Hf O Hf O Hf O O Hf Hf O O O Hf O O O Hf P O P O O O Al O O P P O O P O O P O O O O O O Al O O", "tags": "01100111000100001100110111110001100100111000001010010110000111100011001111121122222111212221111211212221112211212222112211212122112221122211121211111111111111111111111111", "positions_angstrom": [[9.02, 7.674, 6.143], [7.679, 7.791, 13.237], [3.239, 7.52, 10.826], [6.569, 7.898, 8.753], [5.704, 0.952, 7.794], [2.926, 9.324, 12.768], [7.152, 6.421, 12.544], [2.329, 1.778, 9.867], [7.184, 9.766, 6.205], [5.627, 4.313, 5.577], [6.888, 3.154, 7.461], [1.218, 3.362, 11.757], [9.786, 10.264, 6.102], [10.114, 6.482, 6.481], [3.222, 9.884, 6.423], [6.782, 3.162, 5.833], [9.235, 8.005, 12.782], [4.314, 3.717, 14.466], [4.653, 4.762, 6.842], [9.652, 3.538, 6.117], [5.634, 6.037, 10.477], [0.662, 7.728, 10.636], [3.261, 10.345, 7.975], [5.718, 2.641, 9.848], [5.858, 5.574, 12.028], [1.96, 6.935, 10.011], [2.274, 9.809, 10.235], [9.827, 7.27, 11.446], [9.175, 4.836, 8.739], [6.327, 1.685, 5.343], [5.993, 0.391, 6.27], [7.357, 9.881, 10.411], [3.351, 9.077, 11.201], [0.166, 2.249, 5.976], [3.303, 5.57, 6.418], [10.221, 5.759, 11.972], [5.41, 5.811, 7.808], [2.508, 6.942, 6.835], [4.852, 9.621, 11.071], [5.474, 2.586, 11.452], [7.846, 8.671, 9.454], [2.224, 7.022, 8.427], [3.272, 8.268, 6.342], [9.987, 6.098, 8.073], [8.67, 9.215, 6.633], [1.891, 0.118, 5.802], [8.645, 7.567, 10.352], [4.352, 3.371, 7.679], [6.159, 1.192, 11.966], [10.084, 5.055, 5.67], [0.534, 0.724, 6.505], [9.864, 4.21, 10.047], [1.067, 7.062, 6.123], [1.852, 1.032, 12.463], [6.11, 3.957, 12.053], [8.748, 9.251, 8.255], [8.274, 3.358, 5.261], [9.363, 3.619, 7.7], [5.638, 2.512, 8.267], [3.87, 2.622, 11.755], [6.303, 10.105, 11.63], [4.701, 5.919, 13.164], [0.523, 4.649, 11.074], [4.597, 10.316, 5.703], [0.81, 0.624, 8.134], [6.348, 6.304, 9.008], [2.337, 2.232, 11.429], [4.561, 5.258, 14.671], [2.168, 0.381, 9.024], [7.698, 5.417, 9.003], [6.792, 9.107, 12.848], [1.773, 5.37, 10.34], [0.196, 7.819, 19.064], [2.134, 3.732, 19.234], [7.094, 8.82, 20.999], [1.988, 0.797, 24.306], [1.996, 10.247, 20.564], [8.917, 9.03, 19.143], [3.738, 7.196, 24.738], [3.737, 10.003, 24.678], [7.236, 10.005, 24.686], [7.239, 1.946, 24.737], [3.738, 4.754, 24.684], [0.311, 0.951, 20.913], [7.322, 3.68, 21.091], [3.763, 3.614, 21.159], [8.978, 4.8, 22.73], [0.897, 5.581, 15.646], [8.987, 7.522, 22.922], [8.987, 0.8, 24.308], [5.486, 10.048, 22.725], [9.139, 1.312, 19.153], [0.236, 8.903, 20.983], [5.355, 10.069, 20.664], [1.998, 1.267, 19.064], [1.988, 6.048, 24.311], [8.506, 5.314, 15.912], [3.908, 6.049, 20.325], [8.977, 10.049, 22.724], [0.406, 0.858, 16.649], [7.236, 4.756, 24.692], [5.487, 4.8, 22.729], [5.489, 0.799, 24.31], [5.481, 3.416, 19.213], [3.675, 2.357, 19.513], [3.71, 8.954, 21.075], [3.738, 1.944, 24.736], [0.239, 3.385, 23.21], [0.317, 2.473, 19.451], [2.189, 5.136, 20.625], [1.986, 4.796, 22.728], [10.325, 2.943, 15.071], [3.74, 8.634, 23.207], [1.989, 2.269, 22.919], [5.488, 7.521, 22.925], [1.985, 10.045, 22.723], [5.47, 4.881, 20.655], [9.081, 5.14, 20.545], [0.236, 10.004, 24.676], [0.239, 7.196, 24.736], [7.066, 0.875, 20.539], [3.766, 0.981, 20.954], [0.238, 8.633, 23.206], [3.424, 5.798, 15.737], [7.238, 3.39, 23.213], [9.024, 10.386, 20.611], [7.239, 7.198, 24.739], [3.739, 3.385, 23.21], [0.194, 3.709, 21.074], [7.436, 2.479, 19.339], [0.24, 1.945, 24.735], [8.987, 6.05, 24.313], [5.49, 2.272, 22.924], [7.039, 6.141, 20.389], [7.408, 7.695, 19.161], [5.489, 6.049, 24.314], [8.988, 2.273, 22.922], [0.237, 4.754, 24.681], [1.734, 9.194, 18.825], [1.491, 9.499, 16.735], [0.276, 3.286, 17.32], [1.988, 7.519, 22.921], [10.491, 8.401, 17.139], [7.238, 8.638, 23.21], [2.5, 0.104, 13.555], [9.004, 3.801, 19.124], [6.308, 1.446, 16.27], [6.801, 1.48, 14.899], [3.74, 9.628, 17.018], [1.563, 10.223, 14.645], [3.775, 2.255, 15.148], [3.732, 0.847, 14.07], [2.18, 2.424, 15.85], [7.326, 6.304, 15.876], [2.042, 6.418, 16.282], [7.024, 6.941, 17.209], [5.608, 8.882, 18.706], [5.001, 9.957, 17.736], [7.141, 2.102, 17.366], [1.887, 6.406, 17.793], [0.69, 2.266, 16.168], [0.513, 6.206, 20.426], [4.835, 1.923, 16.491], [6.056, 5.55, 15.381], [4.847, 0.607, 18.777], [6.168, 10.353, 16.768], [7.624, 7.462, 14.857], [10.079, 4.49, 16.01], [2.106, 7.824, 15.695], [9.047, 6.524, 18.999]]}, "structure_after_r2SCAN": {"cell_angstrom": [10.5, 10.5, 30.0], "elements": "O Si O O O O O O O O O O O Si Si Si O O Si Si O O O O Si Si O Si Si O Si O Si O O O O Si O Si Si O O O Si O O O O O Si O O O O O O O Si O Si O Si O O Si Si Si Si O O O Hf O O Hf Hf O O O O O O O O O O O O Hf O O O Hf O Hf O O O O O O Hf O Hf O O Hf Hf Hf O O Hf O O O Hf Hf O O O O Hf O Hf Hf O Hf O Hf O Hf O O Hf Hf O O O Hf O O O Hf P O P O O O Al O O P P O O P O O P O O O O O O Al O O", "tags": "01100111000100001100110111110001100100111000001010010110000111100011001111121122222111212221111211212221112211212222112211212122112221122211121211111111111111111111111111", "positions_angstrom": [[9.02, 7.674, 6.143], [7.68, 7.858, 13.164], [3.259, 7.542, 10.807], [6.569, 7.898, 8.753], [5.704, 0.952, 7.794], [3.033, 9.378, 12.727], [7.204, 6.473, 12.462], [2.373, 1.809, 9.796], [7.184, 9.766, 6.205], [5.627, 4.313, 5.577], [6.888, 3.154, 7.461], [1.241, 3.388, 11.717], [9.786, 10.264, 6.102], [10.114, 6.482, 6.481], [3.222, 9.884, 6.423], [6.782, 3.162, 5.833], [9.247, 8.073, 12.75], [4.2, 3.884, 14.259], [4.653, 4.762, 6.842], [9.652, 3.538, 6.117], [5.618, 6.054, 10.45], [0.676, 7.76, 10.628], [3.261, 10.345, 7.975], [5.761, 2.682, 9.834], [5.891, 5.628, 11.994], [1.969, 6.96, 10.011], [2.273, 9.819, 10.229], [9.84, 7.307, 11.436], [9.175, 4.836, 8.739], [6.327, 1.685, 5.343], [5.993, 0.391, 6.27], [7.383, 9.919, 10.369], [3.395, 9.101, 11.152], [0.166, 2.249, 5.976], [3.303, 5.57, 6.418], [10.231, 5.799, 11.969], [5.41, 5.811, 7.808], [2.508, 6.942, 6.835], [4.882, 9.658, 10.958], [5.507, 2.645, 11.434], [7.845, 8.676, 9.447], [2.224, 7.022, 8.427], [3.272, 8.268, 6.342], [9.987, 6.098, 8.073], [8.67, 9.215, 6.633], [1.891, 0.118, 5.802], [8.661, 7.584, 10.334], [4.352, 3.371, 7.679], [6.156, 1.229, 11.916], [10.084, 5.055, 5.67], [0.534, 0.724, 6.505], [9.864, 4.234, 10.052], [1.067, 7.062, 6.123], [1.928, 1.059, 12.324], [6.144, 4.013, 12.035], [8.748, 9.251, 8.255], [8.274, 3.358, 5.261], [9.363, 3.619, 7.7], [5.638, 2.512, 8.267], [3.897, 2.709, 11.683], [6.311, 10.156, 11.564], [4.74, 6.073, 13.084], [0.524, 4.68, 11.074], [4.597, 10.316, 5.703], [0.81, 0.624, 8.134], [6.348, 6.304, 9.008], [2.38, 2.299, 11.343], [4.554, 5.383, 14.571], [2.168, 0.381, 9.024], [7.698, 5.417, 9.003], [6.777, 9.158, 12.782], [1.771, 5.4, 10.339], [0.235, 8.092, 18.861], [2.177, 4.013, 18.934], [7.139, 9.131, 20.722], [2.038, 1.12, 24.017], [2.059, 10.552, 20.285], [8.954, 9.325, 18.872], [3.787, 7.519, 24.449], [3.787, 10.326, 24.39], [7.286, 10.328, 24.397], [7.289, 2.269, 24.448], [3.788, 5.077, 24.395], [0.364, 1.246, 20.627], [7.375, 3.979, 20.802], [3.804, 3.921, 20.858], [9.028, 5.123, 22.441], [0.947, 5.756, 15.5], [9.037, 7.845, 22.634], [9.037, 1.123, 24.02], [5.536, 10.371, 22.436], [9.179, 1.618, 18.887], [0.28, 9.21, 20.718], [5.408, 10.378, 20.38], [2.049, 1.54, 18.763], [2.038, 6.371, 24.022], [8.529, 5.455, 15.775], [3.958, 6.344, 20.014], [9.027, 10.372, 22.435], [0.327, 1.021, 16.388], [7.286, 5.079, 24.403], [5.537, 5.123, 22.44], [5.539, 1.122, 24.021], [5.533, 3.704, 18.927], [3.724, 2.656, 19.201], [3.768, 9.268, 20.781], [3.788, 2.267, 24.447], [0.288, 3.708, 22.922], [0.371, 2.752, 19.19], [2.244, 5.427, 20.318], [2.035, 5.119, 22.439], [10.326, 3.143, 14.824], [3.79, 8.957, 22.918], [2.038, 2.592, 22.63], [5.538, 7.844, 22.636], [2.035, 10.368, 22.434], [5.507, 5.179, 20.365], [9.124, 5.424, 20.282], [0.286, 10.327, 24.387], [0.289, 7.519, 24.447], [7.103, 1.181, 20.242], [3.818, 1.301, 20.659], [0.288, 8.956, 22.917], [3.472, 5.951, 15.667], [7.288, 3.712, 22.924], [9.059, 10.688, 20.324], [7.289, 7.521, 24.45], [3.788, 3.708, 22.921], [0.244, 4.007, 20.791], [7.49, 2.793, 19.06], [0.29, 2.268, 24.446], [9.036, 6.373, 24.025], [5.54, 2.595, 22.635], [7.082, 6.439, 20.158], [7.449, 7.98, 18.931], [5.539, 6.372, 24.025], [9.038, 2.596, 22.633], [0.287, 5.077, 24.392], [1.789, 9.447, 18.578], [1.515, 9.693, 16.518], [0.29, 3.449, 17.07], [2.038, 7.842, 22.632], [10.529, 8.603, 16.908], [7.287, 8.962, 22.921], [2.57, 0.182, 13.443], [9.051, 4.116, 18.831], [6.311, 1.79, 16.019], [6.704, 1.888, 14.616], [3.794, 9.901, 16.726], [1.557, 10.336, 14.467], [3.757, 2.415, 14.982], [3.774, 0.947, 13.978], [2.147, 2.52, 15.617], [7.303, 6.379, 15.77], [2.082, 6.602, 16.147], [6.968, 7.003, 17.094], [5.692, 9.172, 18.386], [5.052, 10.242, 17.442], [7.216, 2.4, 17.075], [1.905, 6.629, 17.653], [0.653, 2.414, 15.917], [0.559, 6.497, 20.196], [4.846, 2.261, 16.33], [6.076, 5.566, 15.265], [4.874, 0.873, 18.494], [6.194, 10.686, 16.459], [7.557, 7.564, 14.775], [10.114, 4.668, 15.809], [2.18, 7.986, 15.526], [9.089, 6.829, 18.776]]}, "run_times": ["melt and quench of 2 cells with the learned potential PET-MAD, 64 runs (170 atoms): 2,314 to 6,516 s each on 4 vCPUs (AMD EPYC, Intel Xeon).", "r²SCAN relaxation, 128 runs (170 atoms): 113 to 1,440 s each on 16 vCPUs (AMD EPYC, Intel Xeon).", "HSE06 single point, 3 runs (170 atoms): 576 to 967 s each on 16 vCPUs (AMD EPYC, Intel Xeon)."]}